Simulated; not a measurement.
{"formula": "Rb3Cu2NiF9", "space_group": "P-3m1", "property": "magnetic ground state among collinear orders", "method": {"name": "r²SCAN+U (U = 2.4 eV on Ni)", "program": "dft", "known_error": "On oxides and halides with a U in our tests, it told rightly whether a magnet has a net moment or is an antiferromagnet in 158 of 184, missed measured ordered moments by 0.3 μB on average, and gave an order to 10 of 11 that really have none. Its competing phases and elements may have used any of our builds. Put on one zero, their energies agreed within 0.13 meV per atom in nine of ten, but about one magnetic run in fifty ended in another state."}, "notes": ["The moments are spins alone, and a site's is that within a sphere whose radius is about 0.4 of its atom's shortest bond.", "A label such as F1 counts that element's sites, in the structure's order.", "The polarisation is averaged over about 0.1 eV, and is negative since it favours the spin of the negative moments."], "caution": "Some of these results are doubtful; see the notes after them.", "structure": {"cell": {"a": 5.759, "c": 7.051}, "sites": [["Rb", "1a", 0, 0, 0], ["Rb", "2d", "1/3", "2/3", 0.3349], ["Cu", "2d", "1/3", "2/3", 0.8352], ["Ni", "1b", 0, 0, 0.5], ["F", "3e", 0.5, 0, 0], ["F", "6i", 0.1657, 0.8343, 0.6666]], "relaxed_in": "r²SCAN+U (U = 2.4 eV on Ni)", "starting_structure": "a calculated one from the Alexandria database"}, "values": {"magnetic_order": "ferrimagnetic", "kind_of_order_is_decided_in_this_method": true, "net_moment_μB_per_formula_unit": 0.0, "site_moments_μB": {"Cu": 0.75, "Ni": -1.72, "F1": 0.09}, "spin_polarisation_at_fermi_level_percent": -100, "whole_band_gap_of_the_insulating_spin_eV": 4.31, "list_of_orders": [{"order": "the ground state's order (spins opposed in none of the Cu–Cu pairs at 4.05 Å and all of the Cu–Ni pairs at 4.09 Å)", "energy_meV_per_magnetic_atom": -49}, {"order": "spins opposed in 1/3 of the Cu–Cu pairs at 4.05 Å and 2/3 of the Cu–Ni pairs at 4.09 Å", "energy_meV_per_magnetic_atom": -9.3}, {"order": "spins opposed in 1/3 of the Cu–Cu pairs at 4.05 Å and 1/3 of the Cu–Ni pairs at 4.09 Å", "energy_meV_per_magnetic_atom": -6.2}, {"order": "parallel spins", "energy_meV_per_magnetic_atom": 0}, {"order": "spins opposed in all of the Cu–Cu pairs at 4.05 Å and all of the Cu–Ni pairs at 4.09 Å", "energy_meV_per_magnetic_atom": 55}]}, "ground_state": {"method": "r²SCAN+U", "program": "dft", "energy_above_hull_meV_per_atom": 30}, "notes_on_the_results": {"notes": ["By their coarse meshes of k-points, the list's energies can be several meV off.", "Spins are parallel out to 4.06 Å, and opposed in all of the Cu–Ni pairs at 4.08 Å and in all at 5.75 Å. The pairs that F bridges at over 140° are Cu–F–Cu at 4.06 Å (180°), all parallel; and Cu–F–Ni at 4.08 Å (180°), all opposed.", "This is the lowest state found from ten collinear starts. The list's distances and energies, per Cu or Ni atom, are from rougher runs with fewer k-points, on the structure relaxed from parallel spins. With the two compared states relaxed and with the full k-points, this state lies 50 meV per Cu or Ni atom below parallel spins. The list leaves out further states, from +29 up.", "The Cu ions lie on a symmetry axis and, by a rough count from the net moment, may have their d level partly filled, and no run started from a Jahn–Teller distortion that alternates from ion to ion. So r²SCAN+U could have missed a gap that needs such a distortion, or an order of the orbitals or charges.", "The electrons with a U may settle in several states, and this is the lowest that a search found in this cell.", "It is a half-metal, with its gap in the spin of the positive moments.", "The crystal comes out as a metal with its U, which suits insulators: a U favours moments, and an order of charges or orbitals that would open a gap can be missed."]}}